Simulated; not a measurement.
{"formula": "Cu6GeMoS8", "space_group": "F-43m", "property": "orbital make-up of the electronic states", "method": {"name": "r²SCAN, with Löwdin's projections of the states", "program": "our DFT code", "known_error": "In our tests on 61 crystals, our DFT code and VASP agreed within 0.05 eV on a centre and 1 point on a share nine times in ten, but another choice of orbitals often changes a share by 10 to 60% of itself, and typically moves a centre by 0.1 eV, or by 0.3 for an early metal's d and 0.7 for a metal's p."}, "notes": ["Our DFT code projects the states on free atoms' orbitals, made orthogonal by Löwdin's method, and our own script averages over energy, so counts and shares are approximate.", "A shell's centre is the mean energy of the middle 80% of its filled states, over all its element's atoms, and its marks are the means around their 10% and 90% points. Its count includes its share of the bonds, so a formally empty shell has one too.", "Energies are from the valence-band top, and states are counted down to −12 eV, or −17 for Ge 4s, Ge 4p, Mo 4d and S 3p. A shell may have gaps between its marks, so its centre is a mean and needn't be a level. Weight in a distant band can pull a mark far out, and the centre too.", "The shares of the highest filled and the lowest empty state are means over any states that are degenerate with them. Those within 0.3 eV can differ, since a flatter band nearby can outweigh that state.", "The rest of the states lies in shells that aren't named, such as most elements' outer s, or in no orbital, as between the atoms. Most metals' empty p shells aren't projected on, so their neighbours' counts and shares take in part of that weight.", "The remaining notes are on the crystal's structure and ground state.", "r²SCAN puts Cu's and Ag's filled d levels too high, so such a compound's gap is typically 0.6 to 1.1 eV too narrow, and can close."], "caution": "The crystal's structure or ground state is in some doubt; see the notes after the results.", "values": {"filled_shells": {"Cu 3d": {"electrons_per_atom": 9.7, "centre_eV": -2.23, "lower_mark_eV": -4.3, "upper_mark_eV": -0.9}, "Ge 4s": {"electrons_per_atom": 1.2, "centre_eV": -10.63, "lower_mark_eV": -15.1, "upper_mark_eV": -5.5}, "Ge 4p": {"electrons_per_atom": 2.2, "centre_eV": null, "lower_mark_eV": null, "upper_mark_eV": -2.2}, "Mo 4d": {"electrons_per_atom": 4.9, "centre_eV": -3.62, "lower_mark_eV": null, "upper_mark_eV": -1.0}, "S 3p": {"electrons_per_atom": 4.7, "centre_eV": -4.16, "lower_mark_eV": -5.9, "upper_mark_eV": -0.8}}, "shares_within_0.3_eV_of_the_valence_band_top_percent": {"S 3p": 47, "Cu 3d": 46, "Mo 4d": 4, "the rest": 3}, "shares_within_0.3_eV_of_the_conduction_band_bottom_percent": {"Mo 4d": 47, "S 3p": 26, "Cu 3d": 14, "the rest": 13}, "shares_of_the_highest_filled_state_percent": {"S 3p": 50, "Cu 3d": 48, "the rest": 2}, "shares_of_the_lowest_empty_state_percent": {"Mo 4d": 52, "S 3p": 22, "Cu 3d": 11, "the rest": 14}}, "structure": {"cell": {"a": 10.503}, "sites": [["Cu", "24f", 0.2492, 0, 0], ["Ge", "4c", 0.25, 0.25, 0.25], ["Mo", "4d", 0.75, 0.75, 0.75], ["S", "16e", 0.1264, 0.1264, 0.1264], ["S", "16e", 0.6263, 0.6263, 0.6263]], "relaxed_in": "r²SCAN", "starting_structure": "a calculated one, made by putting other elements into a structure from the Materials Project or the Crystallography Open Database and relaxing it with the learned potential PET-OMat"}, "ground_state": {"method": "r²SCAN", "program": "our DFT code", "energy_above_hull_meV_per_atom": 47, "magnetic_order": "none"}, "notes_on_the_results": {"notes": ["Part of Ge 4p lies far down, among the s bands, which pull its lower mark down to −13.8 eV, and can pull its centre too, which comes out at −7.04 eV, so neither is given as a value.", "Part of Mo 4d lies far down, among the s bands, which pull its lower mark down to −8.0 eV, so that isn't given as a value.", "The remaining notes are on the crystal's structure and ground state.", "The crystal lies 47 meV per atom above another structure of this formula, one built by analogy with a form of Cu₆GeWS₈, in space group P6_3mc."]}, "run_times": {"this_property": ["Our DFT code, r²SCAN single point with density of states (16 atoms, 5×5×5 k-mesh, 9×9×9 k-mesh for the density of states): 21 s on 16 vCPUs (AMD EPYC)."]}}